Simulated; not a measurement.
{"formula": "PbFeO(BO3)", "space_group": "Pnma", "property": "relaxed structure and ground state", "method": {"name": "revPBE", "program": "dft", "in_general": "The crystal is relaxed with density functional theory in a plane-wave PAW code, using revPBE, a GGA functional, with spin. DFT starts from a learned potential's guess (PET-MAD or PET-OMat) where that lies near the starting structure, and from the starting structure too where the guess goes far. A few collinear magnetic orders are tried wherever a moment survives, and the relaxation keeps the starting symmetry unless such an order lowers it. All this is at 0 K, for perfectly ordered crystals, without zero-point energy, spin–orbit coupling, a Hubbard U or long-range dispersion forces.", "caveats": ["Spin–orbit coupling, which is left out, may narrow or close this gap. In our tests on 186 insulators with lead, pooled over methods from PBE and r²SCAN to hybrids and G₀W₀, it took 0.3 eV off the gap in the median, and up to 1.4."]}, "structure": {"cell": {"a": 7.554, "b": 6.075, "c": 8.446}, "sites": [["Pb", "4c", 0.0983, 0.25, 0.3532], ["Fe", "4a", 0, 0, 0], ["B", "4c", 0.2752, 0.25, 0.7613], ["O", "4c", 0.1768, 0.25, 0.8996], ["O", "4c", 0.4123, 0.25, 0.3846], ["O", "8d", 0.1733, 0.5517, 0.1903]], "relaxed_in": "revPBE", "starting_structure": "a measured one from the Crystallography Open Database", "before_relaxation": {"space_group": "Pnma", "cell": {"a": 7.009, "b": 5.941, "c": 8.334}, "sites": [["Pb", "4c", 0.0562, 0.25, 0.357], ["Fe", "4a", 0, 0, 0], ["B", "4c", 0.28, 0.25, 0.7657], ["O", "4c", 0.182, 0.25, 0.9106], ["O", "4c", 0.3929, 0.25, 0.3845], ["O", "8d", 0.1697, 0.5494, 0.195]]}}, "values": {"volume_Å3_per_atom": 13.84, "density_g_per_cm3": 5.79, "formation_energy_eV_per_atom": -1.538, "band_gap_eV": 0.68, "least_direct_gap_eV": 0.68, "magnetic_order": "antiferromagnetic", "net_spin_moment_μB_per_formula_unit": 0.0, "largest_atomic_spin_moment_μB": 3.59}, "measured": ["Measured at an unlisted temperature: a = 7.009 Å, b = 5.941 Å and c = 8.334 Å (Park et al., Chemistry of Materials, 2003; COD 4000265). The relaxed volume is 11.7% larger. In the measured cell, the relaxed fractional coordinates put every atom within 0.30 Å of its measured place."], "notes_on_the_results": {"notes": ["Relaxed PbFeO(BO₃): space group Pnma, 28 atoms in the primitive cell, 13.84 Å³ per atom, 5.79 g/cm³", "Neighbours: Pb has 4 O (2 at 2.36, 1 at 2.39 and 1 at 2.45 Å) [PbO₄, all to one side, with angles of 70, 80, 102 and 131°]. Fe has 6 O (2 at 1.92, 2 at 2.10 and 2 at 2.19 Å) [FeO₆ octahedron, uneven bonds, angles 82 to 98°]. B has 3 O (1 at 1.38 and 2 at 1.40 Å). O1 has 1 B at 1.38 Å and 2 Fe at 2.19 Å. O2 has 2 Fe at 1.92 Å (104° apart) and 2 Pb at 2.39 and 2.45 Å. O3 has 1 B at 1.40 Å, 1 Fe at 2.10 Å (B–O–Fe 129°) and 1 Pb at 2.36 Å. The shortest Fe–Fe distance is 3.04 Å and Pb–Fe 3.43 Å.", "Formation energy: −1.538 eV per atom, from fcc Pb (space group Fm-3m), ferromagnetic bcc Fe (space group Im-3m), α-rhombohedral B (space group R-3m) and O₂ molecules.", "Magnetism: antiferromagnetic, with no net moment. Spins are opposed in all of the Fe–Fe pairs at 3.04 Å. The spins form alternating (010) layers, 3.0 Å apart. The moments within atomic spheres, whose radii are about 0.4 of each atom's shortest bond and so grow with it, are Fe ±3.59, O3 ±0.05 μB.", "This is the lowest state found from 18 collinear starts. On the structure relaxed from parallel spins, rougher runs with fewer k-points give the states these energies in meV per Fe, by the share of Fe–Fe pairs that are opposed: this order (all at 3.05 Å and none at 5.66 Å), −143; all at 3.05 Å and half at 5.66 Å, −131; all at 3.05 Å and all at 5.66 Å, −119; half at 3.05 Å and half at 5.66 Å, −89; parallel, 0. With each relaxed and with the full k-points, this state lies 161 meV per Fe below parallel spins. The list leaves out further states, from −81 up.", "Band gap (revPBE): 0.68 eV, direct, at the zone-boundary point k = (0, 0.5, 0). Spin–orbit coupling, which is left out, may narrow or close this gap. In our tests on 186 insulators with lead, pooled over methods from PBE and r²SCAN to hybrids and G₀W₀, it took 0.3 eV off the gap in the median, and up to 1.4. Here k is in the reciprocal axes of the conventional cell."]}, "run_times": {"this_calculation": ["The learned potential PET-OMat, first guess at the structure, which DFT may not use (28 atoms): 12 s on 4 vCPUs (Intel Xeon).", "revPBE single point, 9 runs (28 atoms): from 10 s (36 k-points, light settings) to 35 s (72 k-points, spin-polarised, light settings) on 4 vCPUs (AMD EPYC), summing to 3.0 min.", "revPBE single point, 15 runs (spin-polarised): from 7 s (28 atoms, 60 k-points, light settings) to 44 s (28 atoms, 128 k-points) on 16 vCPUs, summing to 4.7 min.", "revPBE relaxation, 3 runs (28 atoms, spin-polarised): from 16 s (48 k-points, 2 steps) to 27 s (120 k-points, 9 steps) on 16 vCPUs (AMD EPYC), summing to 62 s.", "revPBE single point with band energies, 2 runs (28 atoms, 120 k-points, spin-polarised): 50 s (bands at 25 k-points) and 1.9 min (bands at 131 k-points) on 16 vCPUs (Intel Xeon).", "Together these used 2.5 vCPU-hours."]}}